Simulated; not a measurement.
{"formula": "Sc2Co5GeB2", "space_group": "P4/mbm", "property": "a calculation that gave no result", "of": {"calculation": "small strains"}, "method": {"name": "small strains, for the crystal as relaxed in r²SCAN", "program": "The DFT code for the ground state"}, "notes": ["The remaining notes are on the crystal's structure and ground state.", "r²SCAN puts the magnetic metals Cr, Fe and Co too low in energy beside many of their compounds, so one that has been made can seem unstable, most of all where that element is among its competing phases."], "caution": "The crystal's structure or ground state is in some doubt; see the notes after the results.", "structure": {"cell": {"a": 8.676, "c": 2.931}, "sites": [["Sc", "4g", 0.1759, 0.6759, 0], ["Co", "2c", 0, 0.5, 0.5], ["Co", "8j", 0.069, 0.2204, 0.5], ["Ge", "2a", 0, 0, 0], ["B", "4g", 0.3795, 0.8795, 0]], "relaxed_in": "r²SCAN", "starting_structure": "a calculated one from the Alexandria database"}, "ground_state": {"method": "r²SCAN", "program": "dft", "energy_above_hull_meV_per_atom": 22, "magnetic_order": "ferromagnetic"}, "notes_on_the_results": {"notes": ["A strained cell's electrons did not reach self-consistency.", "The remaining notes are on the crystal's structure and ground state.", "DFT often gives a metal weak moments that the real one lacks, so this one's may not be real."]}, "run_times": {"this_calculation": ["r²SCAN relaxation in a fixed cell for the elastic constants, 2 runs (20 atoms, 1,472 k-points, spin-polarised, 5 steps): 5.2 to 5.8 min each on 16 vCPUs (Intel Xeon).", "r²SCAN relaxation in a fixed cell for the elastic constants, with its SCF unconverged, 4 runs (20 atoms, 1,472 k-points, spin-polarised): 25 to 56 min each on 16 vCPUs (Intel Xeon), summing to 2.6 h.", "Together these used 45 vCPU-hours."]}}